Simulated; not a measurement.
{"formula": "Ge", "crystal": "Ge", "space_group": "Fd-3m", "property": "how much a point defect lowers the lattice thermal conductivity", "of": {"defect": "W on Ge's site", "site": "8a (0.125, 0.125, 0.125)", "charge": 0, "unpaired_electrons": 2, "guest's_distance_from_that_site_in_r²SCAN_Å": 0.0, "masses_amu": {"W": 183.8, "Ge": 72.6}, "1e20_per_cm3_as_percent_of_the_atoms": 0.23}, "series": ["Defects on Ge's site in Ge, at a charge of 0, as scatterers of heat", "W on Ge's site in Ge, at each charge, as a scatterer of heat", "W on Ge's site in different crystals, at a charge of 0, as a scatterer of heat"], "method": {"programs": "VASP 6.6.1 for the forces, phono3py 4.13 for three-phonon scattering and the Boltzmann equation, FourPhonon 1.3 for four-phonon scattering, and our own scripts for the sum over the three lowest branches, isotope scattering (by Tamura's formula), relaxations, force constants and T-matrix", "steps": ["The defect's spin and starting structure were taken from a separate search of ours in VASP, among several structures. By that search's energies in r²SCAN, set against HSE06's band edges, this is its stable charge for Fermi levels from 0 to 0.66 eV above the valence-band top, in a gap of 0.76 eV.", "It was relaxed in r²SCAN in supercells of 64 and 216 sites, and from r²SCAN's structure in HSE06 and in PBEsol in 64, each at that method's own lattice constants, with its spin held. Since one k-point can distort a defect in the small supercell, r²SCAN relaxed it there with 4 symmetric ones, and the force that one alone then leaves was taken out of the other two methods' relaxations. Its distances and stretching constants are given for the large supercell in r²SCAN, and for the small one in the other two. ", "In each of those, force constants were calculated for the guest and its first neighbours, and for any far-moved or spin-bearing atoms and their neighbours, by moves of ±0.02 Å, with symmetry used for equivalent atoms. In r²SCAN's small supercell that was done for the nearest 17 atoms, out to about the second neighbours, and every method takes the outer ones' part from there. HSE06 and PBEsol take the change from the small supercell to the large one from r²SCAN. Further out, to about 11 Å, the change in the force constants comes from the defect's strain and the pure crystal's third-order constants.", "Each phonon's rate of scattering is the T-matrix's, which holds to all orders for one defect in an endless crystal (after Mingo and others, 2010). It's averaged over the defect's orientations, multiplied by the concentration, and added to the phonon's other rates. A rate that is given for a frequency is a weighted mean over the phonons within about 12% of it, each scaled to it as the fourth power (or within about 20% and as the square, for the pure crystal's). So near a sharp resonance it can be far from the rate at that very frequency. Mass and bonds interfere, so their separate parts don't add up to the whole. A resonance here is a frequency at which one scattering channel's phase shift rises through an odd multiple of π/2, where that channel scatters as strongly as it can. It may be sharp or very broad, and is counted only if the shift goes on by at least 0.1π before it falls back. The shifts are found with the crystal's spectrum smoothed over about 0.2% of its highest frequency, so a resonance that needs a sharper feature of that spectrum, such as a flat band's edge, isn't counted. In 200 tests on coarser grids of frequencies and wavevectors, 96% gave the same result within 3%. In the others the lowest resonance moved by up to 60%, or was found on only one grid.", "The pure crystal was relaxed in each method, at 0 K and with no thermal expansion. HSE06's was relaxed in r²SCAN with the hybrid's change in the forces and stress added, as found in a supercell of 64 atoms.", "Its harmonic force constants come from moving each atom by ±0.02 Å, in r²SCAN in a supercell of 216 atoms. HSE06's and PBEsol's are those, plus the method's own difference from r²SCAN in 64 atoms. Each supercell has one k-point, away from Γ, and a cutoff of 420 eV. The host's Ge has its d shell in the PAW core.", "Its third- and fourth-order constants were fitted to the forces in small, randomly shaken supercells, in r²SCAN and in PBEsol. HSE06 has no fit of its own. It takes r²SCAN's, with the third order multiplied by 1.01, the ratio of the two methods' cubic forces in one shaken supercell.", "The conductivity is the lattice's alone, with three-phonon, four-phonon and natural isotope scattering, and is a mean over directions unless one is named. Relaxation times were summed over a mesh of 29,791 wavevectors, except in the three lowest branches, which our own script summed over 6,000 distinct ones that crowd towards Γ. There the three- and four-phonon rates are interpolated, with the three-phonon ones near Γ calculated on meshes two and four times as fine. For longer waves than were calculated, both are taken to fall as the square of the frequency. What the full solution of the Boltzmann equation adds to the relaxation times' result was taken from a mesh of 9,261 wavevectors, and the tunnelling between branches was added."], "known_error": "This method missed our pass mark against measurements at 300 K. For 11 impurities that give few free carriers, r²SCAN's added thermal resistivity is typically off by a factor of 1.6, either way, where the mark was 1.5. The worst three are off by 2.5 to 3, and the conductivity itself typically by 22%. Of 21 pairs of their samples that differ clearly, 15 are in the right order. A twelfth impurity gave no result. The change in the force constants is cut off beyond the nearest atoms, in every method alike. Against r²SCAN's own forces for a frozen sound wave, on ten dopants, that put the bonds' part of the scattering off by about 10% in the middle of the acoustic band, and by a typical factor of 1.5 (2.7 at worst) at the lowest frequencies tested, either way. Against published calculations of 12 defects, r²SCAN's added resistivity is within 40% for nine. For three shallow dopants it's about two to four times smaller than theirs, which we haven't explained."}, "results": {"r²SCAN": {"mean_conductivity_at_300_K_W_per_m_K": {"pure": 57.9, "1e17 per cm³": 57.8, "1e18 per cm³": 57.1, "1e19 per cm³": 51.7, "1e20 per cm³": 34.3, "1e21 per cm³": 13.4}, "defects_per_cm3_that_lower_it_by": {"a tenth": 9.1e+18, "half": 1.7e+20}, "with_1e20_defects_per_cm3": {"fall_at_300_K_percent": 41, "added_thermal_resistivity_at_300_K_m_K_per_kW": 12, "conductivity_at_300_K_with_part_of_the_scattering_W_per_m_K": {"the change of mass alone": 39.0, "the change of the bonds alone": 41.6}, "other_conductivities_W_per_m_K": {"at 200 K": {"pure": 90.7, "with_defects": 47.1}, "at 400 K": {"pure": 42.4, "with_defects": 27.2}, "at 600 K": {"pure": 27.0, "with_defects": 19.2}, "with boundaries that limit free paths to 20 nm, at 300 K": {"pure": 8.64, "with_defects": 6.69}, "with boundaries that limit free paths to 100 nm, at 300 K": {"pure": 19.9, "with_defects": 12.5}, "with boundaries that limit free paths to 1000 nm, at 300 K": {"pure": 37.5, "with_defects": 20.6}}, "below_which_half_of_the_heat_is_carried_by_relaxation_times_at_300_K": {"frequency_THz": {"pure": 1.7}, "free_path_nm": {"pure": 270}}, "mean_scattering_rates_of_phonons_at_300_K_per_ns": {"0.5 THz": {"by_the_defects": 0.059, "by_their_mass_alone": 0.027, "by_their_bonds_alone": 0.031, "in_the_pure_crystal": 0.72}, "1 THz": {"by_the_defects": 1.2, "by_their_mass_alone": 0.62, "by_their_bonds_alone": 0.58, "in_the_pure_crystal": 3.2}, "1.5 THz": {"by_the_defects": 13, "by_their_mass_alone": 8.3, "by_their_bonds_alone": 4.4, "in_the_pure_crystal": 8.7}, "2 THz": {"by_the_defects": 110, "by_their_mass_alone": 58, "by_their_bonds_alone": 50, "in_the_pure_crystal": 21}, "3 THz": {"by_the_defects": 60, "by_their_mass_alone": 22, "by_their_bonds_alone": 42, "in_the_pure_crystal": 58}, "4 THz": {"by_the_defects": 15, "by_their_mass_alone": 8.6, "by_their_bonds_alone": 8.1, "in_the_pure_crystal": 55}}}, "lowest_resonance": "none up to 5 THz, below which over 90% of the pure crystal's heat is carried", "the_guest's_neighbours": [{"to": "4 Ge", "distance_Å": 2.48, "stretching_constant_eV_per_Å2": 9.8}], "Ge's_neighbours_in_the_pure_crystal": [{"to": "4 Ge", "distance_Å": 2.46, "stretching_constant_eV_per_Å2": 6.8}], "principal_stiffnesses_against_moving_that_atom_alone_eV_per_Å2": {"W": [15.9, 15.9, 15.9], "Ge in the pure crystal": [11.7, 11.7, 11.7]}}, "HSE06": {"mean_conductivity_at_300_K_W_per_m_K": {"pure": 63.6, "1e17 per cm³": 63.5, "1e18 per cm³": 62.5, "1e19 per cm³": 55.9, "1e20 per cm³": 36.4, "1e21 per cm³": 14.0}, "defects_per_cm3_that_lower_it_by": {"a tenth": 7.7e+18, "half": 1.5e+20}, "with_1e20_defects_per_cm3": {"fall_at_300_K_percent": 43, "added_thermal_resistivity_at_300_K_m_K_per_kW": 12, "conductivity_at_300_K_with_part_of_the_scattering_W_per_m_K": {"the change of mass alone": 42.4, "the change of the bonds alone": 44.4}, "other_conductivities_W_per_m_K": {"at 200 K": {"pure": 99.6, "with_defects": 49.9}, "at 400 K": {"pure": 46.5, "with_defects": 28.9}, "at 600 K": {"pure": 29.7, "with_defects": 20.6}, "with boundaries that limit free paths to 20 nm, at 300 K": {"pure": 8.86, "with_defects": 6.77}, "with boundaries that limit free paths to 100 nm, at 300 K": {"pure": 20.7, "with_defects": 12.7}, "with boundaries that limit free paths to 1000 nm, at 300 K": {"pure": 39.8, "with_defects": 21.0}}, "below_which_half_of_the_heat_is_carried_by_relaxation_times_at_300_K": {"frequency_THz": {"pure": 1.7}, "free_path_nm": {"pure": 320}}, "mean_scattering_rates_of_phonons_at_300_K_per_ns": {"0.5 THz": {"by_the_defects": 0.06, "by_their_mass_alone": 0.026, "by_their_bonds_alone": 0.034, "in_the_pure_crystal": 0.64}, "1 THz": {"by_the_defects": 1.3, "by_their_mass_alone": 0.59, "by_their_bonds_alone": 0.62, "in_the_pure_crystal": 2.8}, "1.5 THz": {"by_the_defects": 14, "by_their_mass_alone": 7.4, "by_their_bonds_alone": 4.7, "in_the_pure_crystal": 8.0}, "2 THz": {"by_the_defects": 130, "by_their_mass_alone": 60, "by_their_bonds_alone": 56, "in_the_pure_crystal": 18}, "3 THz": {"by_the_defects": 63, "by_their_mass_alone": 22, "by_their_bonds_alone": 48, "in_the_pure_crystal": 58}, "4 THz": {"by_the_defects": 18, "by_their_mass_alone": 9.2, "by_their_bonds_alone": 12, "in_the_pure_crystal": 53}}}, "lowest_resonance": {"frequency_THz": 2.1}, "the_guest's_neighbours": [{"to": "4 Ge", "distance_Å": 2.48, "stretching_constant_eV_per_Å2": 9.9}], "Ge's_neighbours_in_the_pure_crystal": [{"to": "4 Ge", "distance_Å": 2.46, "stretching_constant_eV_per_Å2": 7.2}], "principal_stiffnesses_against_moving_that_atom_alone_eV_per_Å2": {"W": [15.7, 15.7, 15.7], "Ge in the pure crystal": [12.1, 12.1, 12.1]}}, "PBEsol": {"mean_conductivity_at_300_K_W_per_m_K": {"pure": 48.4, "1e17 per cm³": 48.3, "1e18 per cm³": 47.6, "1e19 per cm³": 42.6, "1e20 per cm³": 27.9, "1e21 per cm³": 11.0}, "defects_per_cm3_that_lower_it_by": {"a tenth": 7.8e+18, "half": 1.6e+20}, "with_1e20_defects_per_cm3": {"fall_at_300_K_percent": 42, "added_thermal_resistivity_at_300_K_m_K_per_kW": 15, "conductivity_at_300_K_with_part_of_the_scattering_W_per_m_K": {"the change of mass alone": 33.8, "the change of the bonds alone": 32.4}, "other_conductivities_W_per_m_K": {"at 200 K": {"pure": 77.1, "with_defects": 38.6}, "at 400 K": {"pure": 35.0, "with_defects": 22.0}, "at 600 K": {"pure": 21.8, "with_defects": 15.3}, "with boundaries that limit free paths to 20 nm, at 300 K": {"pure": 7.3, "with_defects": 5.53}, "with boundaries that limit free paths to 100 nm, at 300 K": {"pure": 16.0, "with_defects": 9.85}, "with boundaries that limit free paths to 1000 nm, at 300 K": {"pure": 30.3, "with_defects": 16.2}}, "below_which_half_of_the_heat_is_carried_by_relaxation_times_at_300_K": {"frequency_THz": {"pure": 1.4}, "free_path_nm": {"pure": 370}}, "mean_scattering_rates_of_phonons_at_300_K_per_ns": {"0.5 THz": {"by_the_defects": 0.1, "by_their_mass_alone": 0.036, "by_their_bonds_alone": 0.067, "in_the_pure_crystal": 0.77}, "1 THz": {"by_the_defects": 2.4, "by_their_mass_alone": 0.92, "by_their_bonds_alone": 1.4, "in_the_pure_crystal": 3.5}, "1.5 THz": {"by_the_defects": 60, "by_their_mass_alone": 23, "by_their_bonds_alone": 20, "in_the_pure_crystal": 12}, "2 THz": {"by_the_defects": 110, "by_their_mass_alone": 40, "by_their_bonds_alone": 81, "in_the_pure_crystal": 34}, "3 THz": {"by_the_defects": 65, "by_their_mass_alone": 19, "by_their_bonds_alone": 59, "in_the_pure_crystal": 80}, "4 THz": {"by_the_defects": 16, "by_their_mass_alone": 13, "by_their_bonds_alone": 5.2, "in_the_pure_crystal": 99}}}, "lowest_resonance": {"frequency_THz": 1.7}, "the_guest's_neighbours": [{"to": "4 Ge", "distance_Å": 2.46, "stretching_constant_eV_per_Å2": 10.0}], "Ge's_neighbours_in_the_pure_crystal": [{"to": "4 Ge", "distance_Å": 2.47, "stretching_constant_eV_per_Å2": 6.6}], "principal_stiffnesses_against_moving_that_atom_alone_eV_per_Å2": {"W": [15.7, 15.7, 15.7], "Ge in the pure crystal": [10.9, 10.9, 10.9]}}}, "agreement": "At 300 K, 1e20 of these defects per cm³ lower the mean conductivity by 41% in r²SCAN, 43% in HSE06 and 42% in PBEsol. So the methods roughly agree on the added resistivity, whose largest value is 1.30 times the smallest. Beside that of the Ge that it replaces, the guest's mean stiffness is 36% higher in r²SCAN, 29% higher in HSE06 and 44% higher in PBEsol. In every method the changes of mass and of the bonds scatter about equally. The lowest resonance is at 2.1 THz in HSE06 and 1.7 THz in PBEsol, but r²SCAN has none in the range that was searched.", "structure": {"host": {"cell_in_Å": {"r²SCAN": {"a": 5.68}, "HSE06": {"a": 5.675}, "PBEsol": {"a": 5.701}}, "sites_in_r²SCAN": [["Ge", "8a", 0.125, 0.125, 0.125]], "origin_choice": 2, "starting_structure": "a measured one from the Crystallography Open Database"}, "the_guest's_place_in_r²SCAN_as_fractions_of_the_cell": [0.125, 0.125, 0.125], "nearby_atoms_in_r²SCAN_in_Å_from_the_guest_with_x_along_a_and_y_in_the_plane_of_a_and_b": [["W", 0.0, 0.0, 0.0], ["Ge", 1.43, -1.43, 1.43], ["Ge", 1.43, 1.43, -1.43], ["Ge", -1.43, 1.43, 1.43], ["Ge", -1.43, -1.43, -1.43], ["Ge", 0.0, 2.85, 2.85], ["Ge", 0.0, -2.85, -2.85], ["Ge", -2.85, -2.85, 0.0], ["Ge", -2.85, 0.0, 2.85], ["Ge", 2.85, 2.85, 0.0], ["Ge", 2.85, 0.0, -2.85], ["Ge", 0.0, 2.85, -2.85], ["Ge", -2.85, 0.0, -2.85], ["Ge", -2.85, 2.85, 0.0], ["Ge", 0.0, -2.85, 2.85], ["Ge", 2.85, -2.85, 0.0], ["Ge", 2.85, 0.0, 2.85]]}, "notes": {"on all the methods": ["These values are for this defect alone, spread at random, with no clusters or precipitates. The higher concentrations may be far more than the crystal can dissolve.", "Scattering by the defect's spin, or by its hopping between equivalent distortions, is left out.", "Spin–orbit coupling is left out.", "In r²SCAN, the added resistivity at 1e20 per cm³ changes by 2.1% without the finest mesh of wavevectors, by relaxation times, and by 0.27% if the second neighbours' own force constants come from the strain alone.", "In the small supercell, one k-point leaves a force of up to 0.10 eV/Å in r²SCAN on the structure that was relaxed with several. So the defect feels its periodic images strongly there, and the other methods' differences from r²SCAN are less sure.", "The pure crystal's band gap closes, or nearly so, at Γ in PBEsol. The supercells' k-points avoid Γ, and have a gap.", "The pure crystal's own force constants and scattering rates were calculated once beforehand, in 178 core-hours, which the runs below leave out."], "on r²SCAN": ["Left free, it lost some of the symmetry of r²SCAN's structure in the small supercell, but gained only 2 meV by that. The single k-point lacks that symmetry too and is the likely cause, so it was relaxed again with the symmetry held, and that is the structure used."]}, "run_times": ["r²SCAN relaxation in VASP, 3 runs (64 to 216 atoms): 563 to 1,653 s each on 32 vCPUs (AMD EPYC, Intel Xeon).", "r²SCAN relaxation in VASP (64 atoms): 160 s on 16 vCPUs (AMD EPYC).", "r²SCAN force constants in VASP (64 atoms): 890 s on 16 vCPUs (Intel Xeon).", "the change in the force constants, and the supercell's stability, 4 runs: 2 s each on 4 vCPUs (AMD EPYC).", "r²SCAN force constants in VASP, 2 runs (216 atoms): 2,208 to 3,078 s each on 32 vCPUs (Intel Xeon).", "the change in the force constants, matched between the supercells, 3 runs: 1 to 2 s each on 4 vCPUs (Intel Xeon).", "the T-matrix, and the Boltzmann equation in phono3py, 3 runs: 257 to 391 s each on 16 vCPUs (AMD EPYC, Intel Xeon).", "the scattering's phase shifts, for any resonances, 3 runs: 77 to 113 s each on 16 vCPUs (AMD EPYC, Intel Xeon).", "HSE06 relaxation in VASP (64 atoms): 783 s on 16 vCPUs (AMD EPYC).", "HSE06 single point, with the orbitals' phases, in VASP (64 atoms): 388 s on 16 vCPUs (Intel Xeon).", "HSE06 force constants in VASP, 2 runs (64 atoms): 1,481 to 1,638 s each on 16 vCPUs (AMD EPYC).", "PBEsol relaxation in VASP (64 atoms): 141 s on 16 vCPUs (AMD EPYC).", "PBEsol force constants in VASP (64 atoms): 450 s on 16 vCPUs (AMD EPYC)."]}